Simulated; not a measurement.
{"formula": "Y2Rh2O7", "space_group": "Fd-3m", "property": "Bader charges", "method": {"name": "r²SCAN, with Bader's analysis of the density", "program": "our DFT code", "known_error": "In our tests on over 100 crystals, our DFT code's and VASP's mean charges of an element differed by 0.01 e in the median, and by about 0.3 e at most, in perchlorates, where our DFT code's match a calculation with all the electrons."}, "notes": ["Sites are numbered by element in the order of the structure's list, and are given only where an element's atoms differ by 0.05 e or more.", "A Bader charge is not an oxidation state: in a salt it's usually smaller, and in an alloy it also counts how the atoms share the space.", "Our own script averages the atoms' charges, and gives any maximum of the density on a bond between two like atoms of a non-metal or metalloid to those atoms.", "Electrons between the atoms, as in an electride, count as an atom's unless the density has a maximum there.", "The remaining notes are on the crystal's structure and ground state.", "Without a U, r²SCAN can turn an insulating oxide or halide with moments into a metal.", "r²SCAN can give a metal moments that are too large, or that the real one lacks, and can choose the wrong order."], "caution": "The crystal's structure or ground state is in some doubt; see the notes after the results.", "structure": {"origin_choice": 2, "cell": {"a": 10.116}, "sites": [["Y", "16c", 0, 0, 0], ["Rh", "16d", 0.5, 0.5, 0.5], ["O", "8a", 0.125, 0.125, 0.125], ["O", "48f", 0.4145, 0.125, 0.125]], "relaxed_in": "r²SCAN", "starting_structure": "a calculated one from the Alexandria database"}, "values": {"mean_charges_e": {"Y": 2.26, "Rh": 1.67, "O": -1.12}, "charges_of_unlike_sites_e": {"O1": -1.44, "O2": -1.07}, "mean_basin_volumes_Å3": {"Y": 12.0, "Rh": 11.2, "O": 11.9}}, "ground_state": {"method": "r²SCAN", "program": "our DFT code", "energy_above_hull_meV_per_atom": 0, "magnetic_order": "ferromagnetic"}, "notes_on_the_results": {"notes": ["The remaining notes are on the crystal's structure and ground state.", "The Rh ions lie on a symmetry axis and, by a rough count from the net moment, may have their d level partly filled, and no run started from a Jahn–Teller distortion that alternates from ion to ion. So r²SCAN could have missed a gap that needs such a distortion, or an order of the orbitals or charges.", "The ground state leaves out spin–orbit coupling, which is strong on Rh, and can change or remove the moments, and with them the order and any gap."]}, "run_times": {"this_property": ["Our DFT code, r²SCAN single point with Bader charges (22 atoms, 8×8×8 k-mesh, spin-polarised): 23 s on 16 vCPUs (Intel Xeon)."]}}